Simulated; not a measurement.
{"formula": "C19H14N2O4", "space_group": "P-1", "property": "effective masses", "method": {"name": "r²SCAN+rVV10 without spin–orbit coupling or phonons, as the bare bands' conductivity masses, averaged over each edge's carriers at 300 K", "program": "The DFT code and BoltzTraP2 26.3.1"}, "notes": ["A carrier's mass is the harmonic mean over directions.", "The distance to the next band is the least at one k-point, among the states within 0.1 eV of the edge.", "A density-of-states mass gives the effective density of states at 300 K, and can lie under the conductivity mass where a band isn't parabolic.", "Coordinates of k are in the reciprocal axes of the conventional cell."], "caution": "Some of these results are doubtful; see the notes after them.", "structure": {"cell": {"a": 5.681, "b": 9.858, "c": 12.774, "alpha": 84.09, "beta": 88.83, "gamma": 77.96}, "sites": [["C", "2i", 0.026, 0.0313, 0.3028], ["C", "2i", 0.0106, 0.191, 0.5497], ["C", "2i", 0.0181, 0.414, 0.7308], ["C", "2i", 0.0372, 0.145, 0.2208], ["C", "2i", 0.0359, 0.2944, 0.7992], ["C", "2i", 0.1555, 0.7199, 0.1326], ["C", "2i", 0.1897, 0.4795, 0.2722], ["C", "2i", 0.2077, 0.814, 0.3998], ["C", "2i", 0.1933, 0.9729, 0.6412], ["C", "2i", 0.2123, 0.0891, 0.5692], ["C", "2i", 0.229, 0.92, 0.3255], ["C", "2i", 0.2584, 0.6191, 0.511], ["C", "2i", 0.2511, 0.1348, 0.1535], ["C", "2i", 0.2708, 0.2408, 0.0804], ["C", "2i", 0.3157, 0.8593, 0.9912], ["C", "2i", 0.3651, 0.6135, 0.1343], ["C", "2i", 0.3797, 0.4937, 0.206], ["C", "2i", 0.4504, 0.3675, 0.9384], ["C", "2i", 0.4665, 0.2504, 0.0088], ["H", "2i", -0.0134, 0.9131, 0.0627], ["H", "2i", 0.122, 0.331, 0.0746], ["H", "2i", 0.1685, 0.4247, 0.6792], ["H", "2i", 0.1944, 0.211, 0.8011], ["H", "2i", 0.1975, 0.386, 0.3257], ["H", "2i", 0.2645, 0.5145, 0.4884], ["H", "2i", 0.2895, 0.4496, 0.938], ["H", "2i", 0.341, 0.6177, 0.5879], ["H", "2i", 0.3823, 0.0971, 0.532], ["H", "2i", 0.3969, 0.9175, 0.2837], ["H", "2i", 0.3941, 0.0435, 0.1607], ["H", "2i", 0.3758, 0.7967, 0.7188], ["H", "2i", 0.4493, 0.1118, 0.3628], ["H", "2i", 0.4577, 0.5867, 0.7939], ["O", "2i", -0.0101, 0.3101, 0.4846], ["O", "2i", 0.1306, 0.7503, 0.7936], ["O", "2i", 0.2793, 0.969, 0.9308], ["O", "2i", 0.3748, 0.6959, 0.4326], ["N", "2i", 0.1435, 0.8364, 0.0634], ["N", "2i", 0.3885, 0.8654, 0.6548]], "relaxed_in": "r²SCAN+rVV10", "starting_structure": "a measured one from the Crystallography Open Database"}, "values": {"electron_mass_mₑ": 2.2, "electron_masses_by_direction_mₑ": {"at 18° from b": 1.2, "at 18° from the normal to the bc plane": 2.8, "at 8° from c": 6.5}, "electron_density_of_states_mass_mₑ": 2.1, "effective_density_of_conduction_states_at_300_K_per_cm3": 7.8e+19, "conduction_bottom_at": "zone-boundary point k = (0.5, 0, 0)", "distance_to_the_next_conduction_band_eV": 0.3, "hole_mass_mₑ": 11, "hole_masses_by_direction_mₑ": {"at 13° from [01−1]": 5.1, "at 13° from [111]": 18, "at 31° from the normal to the bc plane": 46}, "hole_density_of_states_mass_mₑ": 7.4, "effective_density_of_valence_states_at_300_K_per_cm3": 5.1e+20, "valence_top_at": "zone-boundary point k = (0, 0.5, 0.5)", "distance_to_the_next_valence_band_eV": 0.0}, "ground_state": {"method": "r²SCAN+rVV10", "program": "dft", "energy_above_hull_meV_per_atom": 228, "magnetic_order": "none"}, "notes_on_the_results": {"notes": ["The remaining notes are on the crystal's structure and ground state.", "In our tests on crystals of molecules, so narrow a gap in r²SCAN+rVV10 was typically 25 to 40% narrower than HSE06's, which may itself be too narrow."], "on_the_method": {"known_error": "We have no test on crystals of molecules or on bands as narrow as its holes', whose masses depend strongly on the functional, and whose real carriers often hop as small polarons."}}, "run_times": {"this_property": ["r²SCAN+rVV10 single point with band energies, 5 runs (78 atoms, 16 k-points): from 25 s (bands at 50 k-points) to 85 s (bands at 320 k-points) on 16 vCPUs, summing to 4.6 min.", "BoltzTraP2, band interpolation and Boltzmann transport (78 atoms, 4 bands, 502 irreducible k-points): 4 s on 4 vCPUs (Intel Xeon).", "Together these used 74 vCPU-minutes."]}}